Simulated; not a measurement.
{"material": "an amorphous solid of 80.0% TeO₂, 10.0% Li₂O, 10.0% Nb₂O₅ by moles", "nominal_atomic_percent": {"Li": 5.88, "Nb": 5.88, "O": 64.71, "Te": 23.53}, "how_its_cells_were_made": "The learned potential PET-MAD-S 1.6 cooled 6 melts of about 102 atoms (starting temperature 3500 to 3700 K) at 96 to 100 K/ps, with its pressure corrected to DFT's, to 45% of their starting temperature, and then to 300 K in a few ps. VASP, in r²SCAN+rVV10 without spin, then relaxed each glass's atoms and volume at 0 K. Springs kept the hot anions from pairing. So fast a quench leaves more disorder than a real glass has, and the composition may really crystallise or unmix.", "cell": "Number 2 of 6. One cell's values scatter about the glass's.", "atoms_in_the_cell": {"Li": 6, "Nb": 6, "O": 66, "Te": 24}, "structure": {"method": "A learned potential's quench, last relaxed in r²SCAN+rVV10 by our DFT code.", "cubic_cell_side_angstrom": 11.47, "positions_angstrom": {"Li": [[0.49, 7.99, 3.95], [3.17, 9.01, 2.52], [2.08, 2.82, 7.31], [3.93, 4.25, 5.62], [3.0, 10.66, 10.69], [7.97, 0.62, 7.67]], "Nb": [[2.86, 6.83, 6.11], [3.6, 2.88, 1.89], [3.79, 5.3, 8.55], [10.54, 4.23, 10.26], [0.9, 7.46, 9.38], [8.51, 7.36, 2.67]], "O": [[9.34, 10.6, 4.52], [2.81, 8.75, 5.66], [0.08, 3.53, 6.78], [7.51, 2.64, 7.23], [10.49, 10.82, 1.93], [6.55, 0.95, 2.79], [8.01, 3.4, 3.73], [4.77, 6.05, 0.78], [1.19, 9.18, 2.63], [5.32, 4.3, 7.05], [6.75, 2.79, 10.02], [4.78, 10.87, 9.6], [9.32, 5.58, 2.72], [8.24, 0.45, 9.56], [1.31, 6.48, 4.98], [6.67, 6.84, 4.38], [11.02, 8.77, 9.16], [7.63, 9.02, 5.71], [9.46, 2.58, 10.88], [4.34, 0.94, 0.9], [1.53, 2.23, 1.09], [11.1, 3.43, 3.03], [10.64, 5.1, 4.83], [0.18, 9.59, 5.29], [1.44, 7.44, 7.63], [10.27, 1.45, 5.47], [4.5, 10.51, 3.09], [9.71, 10.87, 7.63], [6.3, 0.04, 7.13], [8.73, 5.2, 10.59], [6.97, 6.31, 1.9], [3.07, 1.72, 3.38], [2.69, 7.4, 1.11], [4.17, 6.92, 7.64], [4.05, 6.08, 4.94], [4.78, 7.86, 2.97], [5.25, 3.39, 2.19], [2.04, 11.37, 5.02], [11.3, 5.76, 9.33], [0.98, 1.03, 7.33], [0.45, 2.98, 9.91], [3.69, 3.35, 11.39], [2.32, 8.73, 10.13], [5.86, 2.36, 5.11], [4.03, 9.61, 0.63], [2.73, 4.43, 2.5], [6.91, 7.07, 10.73], [3.64, 10.94, 7.06], [9.25, 8.03, 1.25], [2.4, 1.02, 10.12], [9.77, 7.93, 4.14], [5.31, 5.21, 9.73], [7.29, 8.99, 2.98], [9.31, 1.32, 2.98], [9.56, 4.01, 8.36], [3.45, 2.31, 6.01], [3.35, 3.27, 8.77], [2.61, 5.01, 6.98], [8.61, 4.95, 6.27], [8.25, 9.17, 9.41], [0.48, 7.11, 11.4], [11.08, 4.67, 0.5], [0.65, 6.09, 2.56], [8.45, 6.61, 8.31], [2.6, 6.1, 9.77], [1.42, 10.93, 0.44]], "Te": [[6.13, 8.71, 4.44], [9.59, 9.06, 5.68], [5.4, 11.0, 1.55], [9.7, 10.34, 9.43], [3.76, 0.8, 4.86], [9.38, 3.76, 2.34], [0.24, 9.58, 1.11], [0.79, 1.34, 11.17], [7.57, 1.56, 4.21], [3.81, 7.96, 11.14], [10.51, 5.2, 6.72], [10.71, 0.26, 3.72], [5.56, 2.4, 7.03], [1.7, 10.12, 6.45], [8.75, 7.14, 10.1], [4.04, 2.08, 10.08], [6.3, 5.32, 11.4], [10.77, 1.74, 7.24], [1.44, 5.75, 0.82], [5.19, 10.22, 7.92], [7.83, 1.65, 10.96], [5.32, 6.05, 3.02], [7.75, 4.57, 7.96], [0.91, 4.76, 3.98]]}}, "density": {"method": "The volume that VASP's r²SCAN+rVV10 gave after the learned potential's quench.", "known_error": "It was 4% from the measured density (root mean square) in 45 oxide glasses and dense films.", "g_per_cm3": 5.19}, "thermal_conductivity": {"method": "Calculated by the harmonic theory of Allen and Feldman, in r²SCAN+rVV10 without spin, by our plane-wave PAW DFT code. That relaxed the cell's atoms again at its volume, to 0.003 eV/Å, and found its force constants by perturbation theory, at 500 eV and Γ. They were interpolated to 4×4×4 wavevectors, with the long-ranged forces of the Born charges. A mode's diffusivity sums its couplings to the others by the heat flux, and we gave that sum's delta function a Gaussian's standard deviation of 0.96 meV, which is four spacings of the lower half of the modes. The modes have Bose–Einstein statistics, and the structure is frozen at every temperature. Anharmonicity, the long free paths of sound waves, any electrons' heat and a film's interfaces are left out.", "known_error": "It usually reads low, and it failed its check on films. For about 55 bulk oxide glasses at room temperature, it gave a median 0.8 of the measured value, and 0.65 to 1.1 for eight in ten. About a quarter of those were measured as diffusivities, which we multiplied by our own heat capacities. For 19 oxide and nitride films the median was 0.8 too, but that range was 0.5 to 1.6, and it predicted the changes between one laboratory's films no better than assuming none. In–Zn and In–Ga–Zn oxides read 0.45 to 0.75, and no oxide of Hf or Zr could be checked. Other temperatures are nearly unchecked, and the cold values can be much lower still, as Si₃N₄'s was at 100 K.", "at_300_k_w_per_m_k": 0.575, "along_x_y_and_z_at_300_k_w_per_m_k": [0.572, 0.583, 0.569], "by_temperature_w_per_m_k": {"100 K": 0.315, "150 K": 0.418, "200 K": 0.489, "250 K": 0.539, "300 K": 0.575, "400 K": 0.62, "500 K": 0.645, "600 K": 0.66}}, "dielectric_response": {"method": "Perturbation theory in r²SCAN+rVV10 by our DFT code, on a shifted 2×2×2 mesh, with the ions' part from the harmonic modes at Γ. One soft mode can dominate that part in a cell.", "known_error": "These weren't themselves checked against measurements. In 356 oxide cells both constants were a median 2% above those of a method in VASP, whose static constant erred by about 25% against measured oxides. That one was 1.6 to 1.8 times too high for five of nine films with much La or Zr, and only 0.4 to 0.6 of the four highest measured constants, those of Nb₂O₅, SrTa₂O₆, LaLuO₃ and a bismuth borate.", "electronic_dielectric_constant": 4.51, "static_dielectric_constant": 30.1, "mean_born_charges_e": {"Li": 1.18, "Nb": 6.29, "O": -2.27, "Te": 4.37}}, "run_times": ["r²SCAN+rVV10 relaxation, perturbation theory with a field and Allen–Feldman sums in our DFT code (102 atoms): 678 s on 16 vCPUs (AMD EPYC)."]}